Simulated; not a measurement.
{"defect": "interstitial H", "place": "0.4 Å into the monolayer WS₂ from interface 2, monolayer WS₂ over amorphous HfO₂", "stack": "amorphous HfO₂ on monolayer WS₂", "series": ["interstitial H in a stack of amorphous HfO₂ on monolayer WS₂, by its depth at interface 2, monolayer WS₂ over amorphous HfO₂"], "model": "The clean cell has 198 atoms and is 12.7 × 11.0 Å in the plane. It repeats 6 Å of monolayer WS₂ and 13 Å of amorphous HfO₂, with no vacuum. The periodic stack alternates unstrained monolayer WS₂ with amorphous HfO₂, whose outermost O atoms are 11 Å apart, across van der Waals gaps. One S atom has a weak bond of 2.9 Å to an exposed Hf. The oxide's faces have 2.9 hydroxyl groups per nm². The oxide was melted and quenched alone, between flat walls, on the learned potential NEP89, and then annealed on the learned potential PET-MAD, while a restraint kept the film from polarising along the normal. This one was chosen from 8 that r²SCAN+rVV10 relaxed, by their energies, gaps, built-in fields and odd coordinations. It was made with Mo, of which W then replaced all. r²SCAN+rVV10 aged it by keeping whichever of 294 local disturbances lowered it without ordering the glass further, and relaxed its atoms and its period. It is one model of many possible local structures.", "method": "Plane-wave PAW DFT in our DFT code, with waves that fade out about a cutoff of 510 eV and end at 561, the one k-point (¼, ¼, ¼) and 0.01 eV of Gaussian smearing. The meta-GGA r²SCAN and the screened hybrid HSE06 each relaxed all the atoms, at a fixed lattice. In this stack r²SCAN has rVV10 and HSE06 has D3(BJ), and the others have no dispersion. In the model that corrects for periodic images, the sheet has its bulk crystal's permittivities over one layer's spacing, and a further 0.6 Å of vacuum, with smoothed edges, parts it from the insulator on each side. That width was fitted to the far atoms' potentials in 58 charged states of such stacks with glasses, and in five with h-BN. The learned potential PET-MAD, which knows no charge, relaxed 72 starts near this site and proposed 30 forms. Rough neutral single points, and then the relaxed states' orbitals, suggested which charges could be stable with the Fermi level between about -1.3 and 3.7 eV on HSE06's scale below. No charge past ±4 was tried, nor past ±2 in a cell that differs from the clean one only by an O atom or an added H. r²SCAN relaxed the likeliest forms, and some that were built by rule, with the charge +1, 0 or −1. In each charge that it held, it also relaxed any new form among the lowest two that another learned potential found from those forms and 32 or more distortions. That search had two rounds, whose starts and forms are counted together, repeats included. The second had more and other distortions, and handed up to twice as many forms to r²SCAN. HSE06 relaxed the lowest of them and further starts, with the charge +1, 0 or −1. Each charge's lowest state was then solved again, in every functional, with a free spin and a search for lower electronic states. A charge counts only if it stays at the defect. Its periodic images are removed by this study's own solution of Komsa and Pasquarello's model, with a Gaussian charge and a fitted dipole between layers of calculated permittivity, lined up at the far atoms. As a check, HSE06 relaxed each state again in a cell of twice the area, without that search. A layer's band edges are calculated apart, in the same functional on a k-mesh, and lined up by the potential at its inner atoms. They are the bulk material's, and lack a thin layer's confinement, though a monolayer's are those of the lone sheet. A crystal's have r²SCAN's shift from spin–orbit coupling, which nothing else has, and a glass's lie in the tails of its bands. No energy has vibrations or temperature.", "known_errors": "Against 10 measured levels of dangling bonds at Si and SiC under SiO₂, HSE06 was 0.58 eV off on average (28% of the gap). That failed our check, as it did no better between like cases than predicting no change. On Si its +1/0 levels were on average 0.31 eV too low (28%), and its 0/−1 levels 0.13 eV too high (12%). On SiC those of a C adatom over a second-layer C, which may not be the measured centre, were 2.01 eV too high (62%). Against 46 measured levels of main-group defects in bulk crystals, placed in the middle of such stacks' channels, HSE06 gave a value for 43, and was 0.13 eV off on average (7% of the gap). That missed our marks, but beat predicting no change between like cases. Against 24 measured levels of transition metals placed likewise, HSE06 was 0.18 eV off on average (13% of the gap). That passed our check. Against 9 measured levels in insulators, which are less surely assigned, HSE06 gave a value for 7, and was 0.54 eV off on average (8% of the insulator's calculated gap), mostly too low. That missed our marks, but beat predicting no change between like cases. Against 36 measured valence offsets at insulators, HSE06 was 0.73 eV off on average (36% of their size), mostly too low. That missed our marks, but beat predicting no change between like cases. HSE06's isotropic hyperfine couplings were a median of 22% from 9 measured ones. That missed our marks, but beat predicting no change between like cases. A 4×4 k-mesh moved r²SCAN's formation energies of seven defects by up to 0.03 eV (about 1%) in a stack on Si that is 12 Å wide, and a Si vacancy's by 0.18 eV (about 5%) in one of 11 Å. The search for forms had one round unless the method says two, and it can miss a lower one, above all in a glass. After one round, a harder search put some charge over 0.1 eV lower in r²SCAN in 18 of 70 random defects, by 0.55 eV on average (19% of those formation energies) and up to 1.3. After two, a third round did so in 8 of 50 others, by 0.47 eV on average (23% of those formation energies) and up to 1.0. A state with fewer than two unpaired electrons had our DFT code's light search for lower electronic states, and its standard one lowered none of 180 such states. In 139 defects, VASP's r²SCAN levels on the same structures differed by 0.02 eV on average (0.8% of the first layer's HSE06 gap).", "notes": ["At a level outside the gap of monolayer WS₂, one of the two charges would in time give its carrier to those bands. It stays at the defect here, since this thin cell's gap is wider or its own atoms hold it."], "conventions": "Edges, levels and orbitals count from each functional's own valence edge of monolayer WS₂, where that layer comes nearest to the defect. A formation energy has the Fermi level there, and exchanges atoms with H₂ molecules. Atoms keep their numbers in the clean stack. The near atoms' places count from the defect's centre, with z across the layers. Each is at its periodic image nearest that, so a bond may cross the cell's edge. An IAO charge is an atom's charge in our DFT code's intrinsic atomic orbitals. A distortion leaves out any shift of the whole sheet against the film.", "band_edges_eV": {"HSE06": {"monolayer WS₂": {"valence": 0.0, "conduction": 2.07}, "amorphous HfO₂": {"valence": -1.35, "conduction": 4.21}}, "HISS": {"monolayer WS₂": {"valence": 0.0, "conduction": 2.15}, "amorphous HfO₂": {"valence": -1.79, "conduction": 4.57}}, "TASK": {"monolayer WS₂": {"valence": 0.0, "conduction": 1.78}, "amorphous HfO₂": {"valence": -0.77, "conduction": 4.54}}, "r²SCAN": {"monolayer WS₂": {"valence": 0.0, "conduction": 1.71}, "amorphous HfO₂": {"valence": -0.87, "conduction": 3.54}}}, "lowest held charges as the Fermi level rises through the gap of monolayer WS₂": {"HSE06": ["+1"], "HISS": ["+1"], "TASK": ["+1"], "r²SCAN": ["+1"]}, "charge_transition_levels": [{"charges": "+1/0", "eV": {"HSE06": 4.21, "HISS": 4.46, "TASK": 4.07, "r²SCAN": 3.75}, "against monolayer WS₂": {"over the conduction edge": ["HSE06", "HISS", "TASK", "r²SCAN"]}, "in_HSE06": {"both_charges_can_be_the_lowest": false, "mass_weighted_distortion_angstrom_root_u": 8.1, "note": "The two charges differ in their bonds, so the distortion and any relaxation energy include that rebonding, which may have a barrier.", "from the edges of monolayer WS₂, eV": {"over_valence": 4.21, "under_conduction": -2.14}, "from the edges of amorphous HfO₂, eV": {"over_valence": 5.56, "under_conduction": 0.0}, "at the fixed atoms of charge 0": {"vertical_level_eV": 0.53, "relaxation_energy_eV": 3.67}, "eV in a cell of twice the area": 4.18}}, {"charges": "+1/−1", "eV": {"HSE06": 2.79, "HISS": 2.99, "TASK": 2.76, "r²SCAN": 2.4}, "against monolayer WS₂": {"over the conduction edge": ["HSE06", "HISS", "TASK", "r²SCAN"]}, "in_HSE06": {"both_charges_can_be_the_lowest": true, "mass_weighted_distortion_angstrom_root_u": 8.3, "note": "The two charges differ in their bonds, so the distortion and any relaxation energy include that rebonding, which may have a barrier.", "from the edges of monolayer WS₂, eV": {"over_valence": 2.79, "under_conduction": -0.72}, "from the edges of amorphous HfO₂, eV": {"over_valence": 4.14, "under_conduction": 1.42}, "eV in a cell of twice the area": 2.79}}, {"charges": "0/−1", "eV": {"HSE06": 1.37, "HISS": 1.52, "TASK": 1.45, "r²SCAN": 1.06}, "against monolayer WS₂": {"in the gap": ["HSE06", "HISS", "TASK", "r²SCAN"]}, "in_HSE06": {"both_charges_can_be_the_lowest": false, "mass_weighted_distortion_angstrom_root_u": 5.1, "note": "The two charges differ in their bonds, so the distortion and any relaxation energy include that rebonding, which may have a barrier.", "from the edges of monolayer WS₂, eV": {"over_valence": 1.37, "under_conduction": 0.7}, "from the edges of amorphous HfO₂, eV": {"over_valence": 2.72, "under_conduction": 2.83}, "at the fixed atoms of charge 0": {"vertical_level_eV": 1.78, "relaxation_energy_eV": 0.41}, "at the fixed atoms of charge −1": {"vertical_level_eV": 0.36, "relaxation_energy_eV": 1.01}, "eV in a cell of twice the area": 1.41}}], "U = E(q+1) + E(q−1) − 2E(q), in eV, by q": {"0": {"HSE06": -2.83, "HISS": -2.94, "TASK": -2.62, "r²SCAN": -2.69}}, "charge_states": [{"charge": "+1", "formation_energy_eV": {"HSE06": -2.39, "HISS": -2.52, "r²SCAN": -1.92}, "in_HSE06": {"net_spin_moment_mu_B": 0, "atoms": [{"atom": "H199", "bonds_angstrom": {"O149": 0.961}, "iao_charge": 0.36}, {"atom": "Hf68", "bonds_angstrom": {"O165": 2.002, "O125": 2.023, "O177": 2.086, "O103": 2.118, "O146": 2.12, "O184": 2.139}, "iao_charge": 1.5, "iao_charge_in_the_clean_stack": 1.52}, {"atom": "O149", "bonds_angstrom": {"H199": 0.961, "Hf90": 2.14, "Hf66": 2.179}, "bond_angles_degrees": [103.3, 117.9, 128.8], "iao_charge": -0.78, "iao_charge_in_the_clean_stack": -0.79}], "new_bonds_angstrom": {"O149–H199": 0.96}, "broken_bonds_angstrom": {"Hf68–O149": 3.35}, "largest_move_of_a_host_atom_angstrom": {"within 5 Å": 0.85, "beyond": 0.38}, "included_correction_for_periodic_images_eV": 0.04, "near_atoms_angstrom": {"S5": [-1.04, -0.72, 1.15], "S14": [0.54, 2.04, 1.13], "S11": [2.11, -0.72, 1.15], "O140": [1.15, 1.19, -2.21], "Hf90": [0.72, -0.7, -2.72], "H199": [0.28, -2.84, -0.9], "W12": [-1.04, 1.12, 2.68], "O149": [0.71, -2.59, -1.73], "O165": [-1.28, -0.99, -2.76], "W9": [0.53, -1.62, 2.72], "S44": [-2.63, 2.03, 1.12], "O158": [2.76, -0.68, -2.08], "W23": [2.12, 1.12, 2.69], "S3": [0.52, -3.46, 1.2], "H198": [-3.72, 0.15, -1.36], "Hf76": [0.27, 2.98, -2.79], "W41": [-2.63, -1.61, 2.71], "Hf68": [-2.31, -2.65, -3.16], "O146": [-1.22, -4.35, -2.52], "Hf66": [0.66, -4.02, -3.37], "O125": [-3.63, -3.51, -1.9], "O184": [-0.88, -3.01, -4.71], "O177": [-3.1, -1.38, -4.62], "O103": [-3.12, -4.26, -4.29]}}, "change of HSE06's formation energy in a cell of twice the area, eV": 0.03, "higher_forms_without_the_electronic_search": {"HSE06": [{"eV_higher": 0.22, "net_spin_moment_mu_B": 0, "new_bonds_angstrom": {"O146–H199": 0.96}}], "r²SCAN": [{"eV_higher": 0.15, "net_spin_moment_mu_B": 0, "new_bonds_angstrom": {"O146–H199": 0.97}}, {"eV_higher": 0.25, "net_spin_moment_mu_B": 0, "new_bonds_angstrom": {"O125–H199": 0.97}}]}}, {"charge": "0", "formation_energy_eV": {"HSE06": 1.82, "HISS": 1.94, "r²SCAN": 1.83}, "in_HSE06": {"net_spin_moment_mu_B": 1, "atoms": [{"atom": "H199", "bonds_angstrom": {"S5": 1.401}, "iao_charge": 0.04}, {"atom": "W41", "bonds_angstrom": {"S4": 2.371, "S33": 2.377, "S30": 2.382, "S34": 2.398, "S31": 2.4, "S5": 2.687}, "iao_charge": 0.39, "iao_charge_in_the_clean_stack": 0.42}], "new_bonds_angstrom": {"S5–H199": 1.4}, "largest_move_of_a_host_atom_angstrom": {"within 5 Å": 0.21, "beyond": 0.14}, "hirshfeld_spins": {"W41": 0.54, "S5": 0.14, "H199": 0.09}, "hyperfine_couplings_MHz": [{"atom": "H199", "isotope": "H-1", "isotropic": 299.2, "principal_values": [298.4, 299.0, 300.2]}, {"atom": "S5", "isotope": "S-33", "isotropic": 179.5, "principal_values": [164.7, 182.9, 190.8]}, {"atom": "W41", "isotope": "W-183", "isotropic": 40.4, "principal_values": [4.0, 41.3, 75.9]}, {"atom": "W12", "isotope": "W-183", "isotropic": -8.9, "principal_values": [-11.4, -9.6, -5.8]}], "localised_orbitals": [{"eV": 0.49, "spin": "up", "filling": 1.0, "share_on_the_near_atoms": 0.68, "largest_shares": {"W41": 0.35, "S5": 0.12, "H199": 0.11}}, {"eV": 1.83, "spin": "down", "filling": 0.0, "share_on_the_near_atoms": 0.62, "largest_shares": {"W41": 0.25, "H199": 0.1, "S5": 0.1, "W12": 0.05}}], "included_correction_for_periodic_images_eV": 0.0, "near_atoms_angstrom": {"H199": [0.0, 0.0, 0.0], "S5": [-0.89, -0.53, 0.94], "S14": [0.6, 2.19, 1.07], "S11": [2.19, -0.58, 1.11], "O140": [1.01, 1.13, -2.2], "Hf90": [0.61, -0.8, -2.79], "W12": [-0.99, 1.25, 2.6], "W9": [0.58, -1.49, 2.62], "O149": [-0.07, -2.56, -2.06], "O165": [-1.47, -0.7, -2.91], "O158": [2.62, -0.79, -2.02], "S44": [-2.6, 2.16, 1.06], "S3": [0.58, -3.34, 1.09], "W23": [2.17, 1.26, 2.64], "H198": [-3.78, 0.1, -1.42], "Hf76": [0.21, 2.94, -2.82], "W41": [-2.63, -1.5, 2.75], "S4": [-0.99, -0.55, 4.17], "S31": [-2.6, -3.29, 1.15], "S34": [-4.16, -0.61, 1.13], "S33": [-4.21, -0.55, 4.24], "S30": [-2.61, -3.36, 4.24]}}, "change of HSE06's formation energy in a cell of twice the area, eV": 0.0}, {"charge": "−1", "formation_energy_eV": {"HSE06": 3.19, "HISS": 3.46, "r²SCAN": 2.89}, "in_HSE06": {"net_spin_moment_mu_B": 0, "atoms": [{"atom": "H199", "bonds_angstrom": {"Hf90": 1.933}, "iao_charge": -0.37}], "new_bonds_angstrom": {"Hf90–H199": 1.93}, "largest_move_of_a_host_atom_angstrom": {"within 5 Å": 0.32, "beyond": 0.31}, "localised_orbitals": [{"eV": 0.51, "spin": "both", "filling": 1.0, "share_on_the_near_atoms": 0.69, "largest_shares": {"H199": 0.43}}], "included_correction_for_periodic_images_eV": 0.05, "near_atoms_angstrom": {"H199": [0.33, -0.37, -0.66], "S5": [-1.09, -0.85, 1.1], "S14": [0.51, 1.91, 1.07], "S11": [2.09, -0.85, 1.1], "Hf90": [0.58, -0.7, -2.55], "O140": [1.1, 1.31, -2.36], "W12": [-1.07, 0.99, 2.63], "W9": [0.51, -1.74, 2.66], "O149": [-0.14, -2.55, -2.05], "O165": [-1.48, -0.61, -2.9], "O158": [2.7, -0.64, -2.02], "S44": [-2.66, 1.92, 1.09], "W23": [2.09, 0.99, 2.63], "S3": [0.51, -3.58, 1.11], "H198": [-3.74, 0.17, -1.45], "W41": [-2.65, -1.73, 2.7], "Hf76": [0.23, 3.06, -2.84]}}, "change of HSE06's formation energy in a cell of twice the area, eV": 0.04, "higher_forms_without_the_electronic_search": {"HSE06": [{"eV_higher": 0.08, "net_spin_moment_mu_B": 0, "new_bonds_angstrom": {"Hf68–H199": 1.94, "Hf80–O147": 2.5}}], "r²SCAN": [{"eV_higher": 0.22, "net_spin_moment_mu_B": 0, "new_bonds_angstrom": {"S31–H199": 1.43}}, {"eV_higher": 0.29, "net_spin_moment_mu_B": 0, "new_bonds_angstrom": {"S3–H199": 1.45}}, {"eV_higher": 0.33, "net_spin_moment_mu_B": 0, "new_bonds_angstrom": {"S34–H199": 1.48}}, {"eV_higher": 0.36, "net_spin_moment_mu_B": 0, "new_bonds_angstrom": {"S5–H199": 1.43}}]}}], "agreement_of_the_functionals": {"formation_energies_of_one_sign": "3 of 3"}, "run_times": ["r²SCAN relaxation in our DFT code, 34 runs (198 to 199 atoms): 143 to 1,034 s each on 16 vCPUs (AMD EPYC, AMD EPYC 9755, Intel Xeon, Intel Xeon 6975P-C).", "search of the defect's forms with the learned potential PET-MAD, 2 runs (199 atoms): 246 to 447 s each on 16 vCPUs (AMD EPYC, Intel Xeon).", "r²SCAN single point with a search for lower states in our DFT code, 4 runs (198 to 199 atoms): 217 to 511 s each on 16 vCPUs (AMD EPYC, Intel Xeon).", "r²SCAN rough single points on the proposed forms in our DFT code, 8 runs (199 atoms): 107 to 222 s each on 16 vCPUs (AMD EPYC, AMD EPYC 9755, Intel Xeon).", "relaxations with a learned potential, and not DFT, 6 runs (199 atoms): 7 to 21 s each on one shared H100.", "HSE06 relaxation in our DFT code, 5 runs (198 to 199 atoms): 679 to 1,460 s each on 16 vCPUs (AMD EPYC, AMD EPYC 9755, Intel Xeon 6975P-C).", "HSE06 single point with a search for lower states in our DFT code (198 atoms): 57 s on one H200.", "HSE06 relaxation in our DFT code (199 atoms): 1,219 s on 32 vCPUs (AMD EPYC).", "HSE06 single point with a search for lower states in our DFT code, 6 runs (199 atoms): 1,081 to 3,388 s each on 32 vCPUs (AMD EPYC, AMD EPYC 9755, Intel Xeon).", "HISS single point with a search for lower states in our DFT code, 3 runs (199 atoms): 1,437 to 4,467 s each on 32 vCPUs (AMD EPYC, Intel Xeon).", "HISS single point with a search for lower states in our DFT code (198 atoms): 91 s on one H100.", "TASK single point with a search for lower states in our DFT code, 4 runs (198 to 199 atoms): 519 to 648 s each on 16 vCPUs (AMD EPYC).", "HSE06 relaxation in our DFT code (396 atoms): 54 s on one H200.", "HSE06 relaxation in our DFT code, 3 runs (397 atoms): 63 to 132 s each on one H100."]}